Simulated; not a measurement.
{"formula": "InZrS2", "space_group": "R-3m", "property": "orbital make-up of the electronic states", "method": {"name": "r²SCAN+rVV10, with Löwdin's projections of the states", "program": "our DFT code", "known_error": "In our tests on 61 crystals, our DFT code and VASP agreed within 0.05 eV on a centre and 1 point on a share nine times in ten, but another choice of orbitals often changes a share by 10 to 60% of itself, and typically moves a centre by 0.1 eV, or by 0.3 for an early metal's d and 0.7 for a metal's p."}, "notes": ["Our DFT code projects the states on free atoms' orbitals, made orthogonal by Löwdin's method, and our own script averages over energy, so counts and shares are approximate.", "A shell's centre is the mean energy of the middle 80% of its filled states, over all its element's atoms, and its marks are the means around their 10% and 90% points. Its count includes its share of the bonds, so a formally empty shell has one too.", "Energies are from the Fermi level, and states are counted down to −17 eV. A shell may have gaps between its marks, so its centre is a mean and needn't be a level. Weight in a distant band can pull a mark far out, and the centre too.", "Densities of states are of both spins, and are converged to about 5%, except beside narrow peaks and in dips. Those at the Fermi level are averaged over about 0.1 eV, so beside a steep edge they take in its tail.", "The rest of the states lies in shells that aren't named, such as most elements' outer s, or in no orbital, as between the atoms. Most metals' empty p shells aren't projected on, so their neighbours' counts and shares take in part of that weight.", "These states are calculated without spin–orbit coupling, which would split In 5p."], "structure": {"cell": {"a": 3.564, "c": 26.469}, "sites": [["In", "3a", 0, 0, 0], ["Zr", "3b", 0, 0, 0.5], ["S", "6c", 0, 0, 0.1091]], "relaxed_in": "r²SCAN+rVV10", "starting_structure": "a calculated one from the Alexandria database"}, "values": {"filled_shells": {"In 5s": {"electrons_per_atom": 1.5, "centre_eV": -4.39, "lower_mark_eV": -7.0, "upper_mark_eV": -1.4}, "In 5p": {"electrons_per_atom": 1.4, "centre_eV": null, "lower_mark_eV": null, "upper_mark_eV": -0.3}, "Zr 4d": {"electrons_per_atom": 2.8, "centre_eV": null, "lower_mark_eV": null, "upper_mark_eV": -1.0}, "S 3p": {"electrons_per_atom": 4.6, "centre_eV": -4.07, "lower_mark_eV": -5.7, "upper_mark_eV": -2.4}}, "states_at_the_fermi_level_per_eV_per_atom": 0.44, "mean_states_per_eV_per_atom_in_ranges_from_the_fermi_level": {"−1.5 to 0 eV": 0.18, "−0.3 to 0 eV": 0.38, "0 to 0.3 eV": 0.48, "0 to 1.5 eV": 0.52}, "shares_at_the_fermi_level_percent": {"Zr 4d": 49, "In 5p": 27, "S 3p": 12, "In 5s": 7, "the rest": 5}, "states_at_the_fermi_level_per_eV_per_atom_of_its_element": {"In 5s": 0.13, "In 5p": 0.48, "Zr 4d": 0.86, "S 3p": 0.11}}, "ground_state": {"method": "r²SCAN+rVV10", "program": "our DFT code", "energy_above_hull_meV_per_atom": 43, "magnetic_order": "none"}, "notes_on_the_results": {"notes": ["Part of In 5p lies far down, among the s bands, which pull its lower mark down to −9.6 eV, and can pull its centre too, which comes out at −3.21 eV, so neither is given as a value.", "Part of Zr 4d lies far down, among the s bands, which pull its lower mark down to −10.8 eV, and can pull its centre too, which comes out at −4.37 eV, so neither is given as a value.", "Within 1.5 eV of the Fermi level the density of states, per eV and atom and averaged over about 0.1 eV, is highest (0.66) at +1.05 eV. Within 1.5 eV of the Fermi level it is lowest (0.086) at −1.25 eV."]}, "run_times": {"this_property": ["Our DFT code, r²SCAN+rVV10 single point with density of states (4 atoms, 12×12×12 k-mesh, 21×21×21 k-mesh for the density of states): 15 s on 16 vCPUs (AMD EPYC)."]}}